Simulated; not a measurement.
{"formula": "LiTlHPO3", "space_group": "C2", "property": "relaxed structure and formation energy", "method": {"name": "r²SCAN+rVV10", "program": "our DFT code", "known_error": "On layered crystals in our tests, it missed measured formation enthalpies by 0.08 eV per atom and volumes by 1.9% on average. Its competing phases and elements may have used one too. Put on one zero, their energies agreed within 0.13 meV per atom in nine of ten, but about one magnetic run in fifty ended in another state."}, "notes": ["The values with spin–orbit coupling rest on a further run, with no atom moved. All the others leave it out. In our tests on six compounds, our DFT code and VASP differed by 0.01 eV per atom on average in the coupling's effect on the formation energy.", "The hull is built from a list of measured and predicted phases of these elements, in the same method. Most of those were relaxed by a learned potential and then loosely by DFT, which in a few left the potential's cell as it was.", "Without spin–orbit coupling, which lowers free atoms of Tl, Pb, Bi and Po, the cohesive energy is too high.", "A label such as O1 counts that element's sites, in the structure's order.", "The formation energy is relative to bcc Li, hcp Tl, H₂ molecules, black P (measured enthalpies usually start from red P or else from white P, which lies higher) and O₂ molecules.", "Our list of phases has no other structure of this formula, so none was compared.", "The gap in r²SCAN+rVV10 is typically 20 to 30% too narrow, by our tests.", "With spin–orbit coupling a gap in r²SCAN+rVV10 is usually too narrow, so it needn't be nearer the real one than the gap without."], "values": {"formation_energy_eV_per_atom": -1.808, "energy_above_hull_meV_per_atom": 1, "cohesive_energy_eV_per_atom": 4.44, "band_gap_eV": 4.47, "gap_is_direct": false, "least_direct_gap_eV": 4.56, "density_g_per_cm3": 5.12, "volume_Å3_per_atom": 13.49, "magnetic_order": "none", "formation_energy_with_spin_orbit_eV_per_atom": -1.782, "band_gap_with_spin_orbit_eV": 4.08, "least_direct_gap_with_spin_orbit_eV": 4.2, "dimensions_of_bonding": 2, "is_polar": true, "nearest_neighbours_Å": {"H–P": 1.42, "P–O": 1.53, "Li–O": 1.91, "Tl–O": 2.65}, "neighbours": {"Li": "4 O (2 at 1.91 and 2 at 1.94 Å) [LiO₄ tetrahedron, angles 105 to 113°]", "Tl": "5 O at 2.65 to 2.94 Å [1 more O at 3.29 Å]", "H": "1 P at 1.42 Å", "P": "1 H at 1.42 Å and 3 O at 1.53 Å", "O1 and O2": "1 P at 1.53 Å, 1 Li at 1.91 Å and 2 Tl at 2.65 to 2.94 Å", "O3": "1 P at 1.53 Å, 2 Li at 1.94 Å and 1 Tl at 2.79 Å"}, "shortest_distances_of_other_pairs_Å": {"Li–Li": 3.18, "Li–Tl": 3.22, "Tl–Tl": 3.64}, "lowest_mixture_of_other_formulas": [{"formula": "Li3PO4", "space_group": "Pmn2_1", "share_of_atoms": 0.381, "formation_energy_eV_per_atom": -2.618, "structure_is_from": "the Materials Project"}, {"formula": "Tl3PO4", "space_group": "P6_3", "share_of_atoms": 0.333, "formation_energy_eV_per_atom": -1.697, "structure_is_from": "the Materials Project"}, {"formula": "PH3", "space_group": "Pnma", "share_of_atoms": 0.143, "formation_energy_eV_per_atom": -0.027, "structure_is_from": "our own calculations"}, {"formula": "TlH2PO4", "space_group": "P2_1/c", "share_of_atoms": 0.143, "formation_energy_eV_per_atom": -1.69, "structure_is_from": "the Materials Project"}], "energy_above_that_mixture_meV_per_atom": 1}, "measured": ["Measured at an unlisted temperature: a = 14.284 Å, b = 5.091 Å, c = 5.329 Å and β = 90.81° (Revue de Chimie Minerale 18, 1, 1981; COD 1530631). The relaxed volume is 2.5% smaller. In the measured cell, the relaxed fractional coordinates put every atom but H within 0.13 Å of its measured place, and every H within 0.50 Å. A measured place of H is often rough, above all where it was found with X-rays, which hardly see H and put it too near the atom that it is bonded to. One P atom's 3 nearest O in the measured crystal lie at a mean of 1.50 Å, and in the relaxed one the same atoms lie at a mean of 1.53 Å. Either the calculation or the measurement may be at fault, since published coordinates are often much less sure than the cell.", "Measured: density 4.91 g/cm³ (monoclinic, single crystal).", "Measured: volume 13.84 Å³/atom (diffraction)."], "structure": {"cell": {"a": 14.194, "b": 5.006, "c": 5.317, "beta": 90.73}, "sites": [["Li", "4c", 0.2483, 0, 0.1843], ["Tl", "4c", 0.0891, 0.0319, 0.7497], ["H", "4c", 0.0568, 0.6013, 0.2177], ["P", "4c", 0.1429, 0.4919, 0.3083], ["O", "4c", 0.1362, 0.1904, 0.268], ["O", "4c", 0.1494, 0.5633, 0.5871], ["O", "4c", 0.2202, 0.6218, 0.1512]], "relaxed_in": "r²SCAN+rVV10", "before_relaxation": {"source": "a measured one from the Crystallography Open Database", "space_group": "C2", "cell": {"a": 14.284, "b": 5.091, "c": 5.329, "beta": 90.81}, "sites": [["Li", "4c", 0.246, 0, 0.191], ["Tl", "4c", 0.0914, 0.049, 0.7499], ["H", "4c", 0.048, 0.525, 0.248], ["P", "4c", 0.1418, 0.508, 0.302], ["O", "4c", 0.141, 0.22, 0.278], ["O", "4c", 0.147, 0.556, 0.577], ["O", "4c", 0.216, 0.635, 0.138]]}}, "notes_on_the_results": {"notes": ["DFT reaches this structure both by itself and after a learned potential has taken the relaxation's first steps. No distortion of lower symmetry was looked for, except any that an order of spins or orbitals brings, so the crystal may be unstable against one.", "Through its 4 O, Li shares edges with 2 Tl, and corners with 2 Li (Li–O–Li 110°), 2 Tl and 4 P. Through its 5 O, Tl shares edges with 2 Li and 1 P, and corners with 2 Li, 4 Tl (Tl–O–Tl 128 to 137°) and 3 P. Through its 1 H and 3 O, P shares an edge with 1 Tl, and corners with 4 Li and 3 Tl.", "The strongest bonds, judged by their lengths, form layers, and the shortest contact between those is H–H at 2.80 Å. Between atoms other than H it is Tl–O at 3.29 Å.", "The relaxed crystal is itself among the listed phases, one from the Materials Project, and the Materials Project or the COD lists a sample in its space group.", "No moments survive from a start with parallel spins.", "The band gap is indirect, from a point near k = (0.08, 0, −0.42) to a point near k = (0.7, 0, 0.35). The least direct gap lies at a point near k = (0.56, 0, 0.37). Here k is in the reciprocal axes of the conventional cell."]}, "run_times": {"relaxation_and_ground_state": ["Our DFT code, r²SCAN+rVV10 single point, 3 runs (14 atoms): from 10 s (36 k-points) to 22 s (60 k-points, spin-polarised) on 4 vCPUs (AMD EPYC), summing to 54 s.", "Our DFT code, r²SCAN+rVV10 relaxation, 4 runs (14 atoms): from 8 s (36 k-points, 7 steps) to 16 s (60 k-points, 11 steps) on 16 vCPUs (AMD EPYC), summing to 43 s.", "Our DFT code, r²SCAN+rVV10 single point with band energies, 2 runs (14 atoms, 60 k-points): 9 s (bands at 68 k-points) and 15 s (bands at 110 k-points) on 16 vCPUs (AMD EPYC).", "Our DFT code, r²SCAN+rVV10+SOC single point with band energies, 2 runs (14 atoms, 36 k-points): 13 s (bands at 14 k-points) and 16 s (with a search for the band edges over many further k-points) on 16 vCPUs (AMD EPYC).", "Together these used 29 vCPU-minutes."]}}